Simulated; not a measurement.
{"material": "amorphous Hf₀.₇Nd₀.₃O₁.₈₅ on 4H-SiC", "family": "amorphous insulators on GaN and silicon carbide", "design": {"channel": "4H-SiC", "host": "Hf", "guest": "Nd", "share": 0.3, "nitrogen": 0}, "what": "one periodic stack of amorphous Hf₀.₇Nd₀.₃O₁.₈₅ and 4H-SiC(0001), with two interfaces", "formula": "Hf23Nd10C120H24O73Si120", "method": "Quenched from the melt with the learned potential PET-MAD, and partly relaxed in r²SCAN (our DFT code) with the channel's inner planes held. The barriers use this stack's line-up, HSE06 edges for the channel, and dielectric-dependent PBE0 edges for the vibrating glass. The channel is two mirrored halves, whose backs are capped with hydrogen and face each other across a gap.", "check_against_measurements": {"summary": "Barriers for holes were compared with 18 photoemission values from three groups, mostly of simple oxides on GaN. A change of insulator within one group's values was 0.63 eV off, against 1.03 eV for predicting no change, but among the metal oxides alone it was hardly better than predicting no change. Barriers for electrons failed the same check (1.6 eV off, no better than no change), and oxynitrides, the interface's own dipole and the other properties are unchecked.", "properties": {"barrier for holes": {"bar": "missed, with an error in a change of 0.63 eV, where 0.5 was allowed and predicting no change gives 1.03", "least_change_taken_as_resolved": "0.65 eV"}}, "failed": {"barrier for electrons": "an error in a change of 1.63 eV, against a bar of 0.50 and 1.60 for predicting no change"}}, "known_limit": "Against 12 measured cases on GaN and SiC, ten of this method's conduction edges were within about 0.8 eV, as often high as low. MgO's was about 3 eV too low, and that of an oxide of Al and Ti 1.5 eV too high. So a change in the barrier for electrons between insulators was no better than predicting none. Where our DFT code holds a lanthanide's 4f shell in the core, it uses pslibrary's PAW files with an added f projector. That projector was set by agreement with VASP, so a repeat in VASP isn't wholly independent.", "caveats": ["The learned potential treated Nd as La. DFT has Nd with its 4f shell in the core, so the edges leave out any 4f levels.", "By our own rule, a cell is partly crystallised if its cations' strongest Bragg peak is over half a perfect crystal's. Glassy ones have 0.15 to 0.4 of it, and some lie between.", "The hybrid's gaps of these glasses can miss those of real films by about 2 eV either way. Silica's is 9.9 eV against a measured 8.9 (Afanas'ev and Stesmans, 2000), and MgO's barriers on GaN are 2.3 eV for holes and 0.1 for electrons, against a measured 1.2 and 2.8 (Supardan and colleagues, 2019)."], "against_photoemission": "This very pair wasn't compared. In the check's HfO₂ on 4H-SiC, the insulator's conduction edge over the channel's valence edge is 0.23 eV above one group's measured value, and the barrier for holes is 0.57 eV above one group's measured value. This design may miss by another amount.", "quench_ps": 14.1, "partly_crystallised": false, "strongest_bragg_peak_of_the_cations": 0.272, "barriers_ev": {"electrons": 0.388, "holes": 2.316}, "r2scan_gap_at_one_k_point_ev": 2.775, "largest_force_left_ev_angstrom": 0.039, "structure_from_learned_potential": {"lattice_angstrom": [[9.228, 5.328, 0.0], [-9.228, 5.328, 0.0], [0.0, 0.0, 44.857]], "sites_fractional": [["Si", 0.9982, 0.4973, 0.6116], ["Si", 0.1644, 0.8287, 0.611], ["Si", 0.9983, 0.9961, 0.6114], ["Si", 0.1667, 0.3318, 0.6106], ["Si", 0.3305, 0.6636, 0.6105], ["Si", 0.3269, 0.1556, 0.6116], ["Si", 0.4979, 0.5, 0.6105], ["Si", 0.6628, 0.8308, 0.6107], ["Si", 0.4976, 0.9965, 0.6106], ["Si", 0.6682, 0.3348, 0.611], ["Si", 0.8315, 0.6642, 0.6104], ["Si", 0.8309, 0.1659, 0.6123], ["C", 0.164, 0.663, 0.5972], ["C", 0.3314, 0.995, 0.5966], ["C", 0.1644, 0.162, 0.5973], ["C", 0.3322, 0.4984, 0.5962], ["C", 0.4984, 0.8309, 0.5966], ["C", 0.4962, 0.3291, 0.5986], ["C", 0.6651, 0.6657, 0.5967], ["C", 0.8317, 0.9988, 0.5982], ["C", 0.6656, 0.1661, 0.5974], ["C", 0.833, 0.4993, 0.5966], ["C", 0.9986, 0.8314, 0.5969], ["C", 0.9975, 0.3303, 0.5975], ["Si", 0.166, 0.6659, 0.555], ["Si", 0.3329, 0.9992, 0.5548], ["Si", 0.1661, 0.1655, 0.555], ["Si", 0.3331, 0.4998, 0.5546], ["Si", 0.4997, 0.8328, 0.5547], ["Si", 0.499, 0.3323, 0.5554], ["Si", 0.6663, 0.6667, 0.5547], ["Si", 0.8332, 0.0001, 0.5552], ["Si", 0.6668, 0.1668, 0.5551], ["Si", 0.8335, 0.4999, 0.5548], ["Si", 0.9999, 0.8332, 0.5549], ["Si", 0.9992, 0.3327, 0.5552], ["C", 0.1667, 0.5, 0.5409], ["C", 0.3333, 0.8333, 0.5409], ["C", 0.1667, 1.0, 0.5409], ["C", 0.3333, 0.3333, 0.5409], ["C", 0.5, 0.6667, 0.5409], ["C", 0.5, 0.1667, 0.5409], ["C", 0.6667, 0.5, 0.5409], ["C", 0.8333, 0.8333, 0.5409], ["C", 0.6667, 1.0, 0.5409], ["C", 0.8333, 0.3333, 0.5409], ["C", 0.0, 0.6667, 0.5409], ["C", 0.0, 0.1667, 0.5409], ["Si", 0.1667, 0.5, 0.4987], ["Si", 0.3333, 0.8333, 0.4987], ["Si", 0.1667, 1.0, 0.4987], ["Si", 0.3333, 0.3333, 0.4987], ["Si", 0.5, 0.6667, 0.4987], ["Si", 0.5, 0.1667, 0.4987], ["Si", 0.6667, 0.5, 0.4987], ["Si", 0.8333, 0.8333, 0.4987], ["Si", 0.6667, 1.0, 0.4987], ["Si", 0.8333, 0.3333, 0.4987], ["Si", 0.0, 0.6667, 0.4987], ["Si", 0.0, 0.1667, 0.4987], ["C", 0.1667, 0.6667, 0.4846], ["C", 0.3333, 0.0, 0.4846], ["C", 0.1667, 0.1667, 0.4846], ["C", 0.3333, 0.5, 0.4846], ["C", 0.5, 0.8333, 0.4846], ["C", 0.5, 0.3333, 0.4846], ["C", 0.6667, 0.6667, 0.4846], ["C", 0.8333, 0.0, 0.4846], ["C", 0.6667, 0.1667, 0.4846], ["C", 0.8333, 0.5, 0.4846], ["C", 0.0, 0.8333, 0.4846], ["C", 0.0, 0.3333, 0.4846], ["Si", 0.1667, 0.6667, 0.4425], ["Si", 0.3333, 0.0, 0.4425], ["Si", 0.1667, 0.1667, 0.4425], ["Si", 0.3333, 0.5, 0.4425], ["Si", 0.5, 0.8333, 0.4425], ["Si", 0.5, 0.3333, 0.4425], ["Si", 0.6667, 0.6667, 0.4425], ["Si", 0.8333, 0.0, 0.4425], ["Si", 0.6667, 0.1667, 0.4425], ["Si", 0.8333, 0.5, 0.4425], ["Si", 0.0, 0.8333, 0.4425], ["Si", 0.0, 0.3333, 0.4425], ["C", 1.0, 0.5, 0.4286], ["C", 0.1667, 0.8333, 0.4286], ["C", 0.0, 0.0, 0.4286], ["C", 0.1667, 0.3333, 0.4286], ["C", 0.3333, 0.6667, 0.4286], ["C", 0.3333, 0.1667, 0.4286], ["C", 0.5, 0.5, 0.4286], ["C", 0.6667, 0.8333, 0.4286], ["C", 0.5, 1.0, 0.4286], ["C", 0.6667, 0.3333, 0.4286], ["C", 0.8333, 0.6667, 0.4286], ["C", 0.8333, 0.1667, 0.4286], ["Si", 1.0, 0.5, 0.3864], ["Si", 0.1667, 0.8333, 0.3864], ["Si", 0.0, 0.0, 0.3864], ["Si", 0.1667, 0.3333, 0.3864], ["Si", 0.3333, 0.6667, 0.3864], ["Si", 0.3333, 0.1667, 0.3864], ["Si", 0.5, 0.5, 0.3864], ["Si", 0.6667, 0.8333, 0.3864], ["Si", 0.5, 1.0, 0.3864], ["Si", 0.6667, 0.3333, 0.3864], ["Si", 0.8333, 0.6667, 0.3864], ["Si", 0.8333, 0.1667, 0.3864], ["C", 0.1667, 0.6667, 0.3723], ["C", 0.3333, 0.0, 0.3723], ["C", 0.1667, 0.1667, 0.3723], ["C", 0.3333, 0.5, 0.3723], ["C", 0.5, 0.8333, 0.3723], ["C", 0.5, 0.3333, 0.3723], ["C", 0.6667, 0.6667, 0.3723], ["C", 0.8333, 0.0, 0.3723], ["C", 0.6667, 0.1667, 0.3723], ["C", 0.8333, 0.5, 0.3723], ["C", 0.0, 0.8333, 0.3723], ["C", 0.0, 0.3333, 0.3723], ["H", 0.1667, 0.6667, 0.3485], ["H", 0.3333, 0.0, 0.3485], ["H", 0.1667, 0.1667, 0.3485], ["H", 0.3333, 0.5, 0.3485], ["H", 0.5, 0.8333, 0.3485], ["H", 0.5, 0.3333, 0.3485], ["H", 0.6667, 0.6667, 0.3485], ["H", 0.8333, 0.0, 0.3485], ["H", 0.6667, 0.1667, 0.3485], ["H", 0.8333, 0.5, 0.3485], ["H", 0.0, 0.8333, 0.3485], ["H", 0.0, 0.3333, 0.3485], ["Si", 0.0014, 0.5062, 0.9998], ["Si", 0.1682, 0.8378, 0.0011], ["Si", 0.9989, 0.0039, 0.0001], ["Si", 0.169, 0.3368, 0.0001], ["Si", 0.3313, 0.6674, 0.0009], ["Si", 0.3354, 0.1714, 0.0008], ["Si", 0.5064, 0.5055, 0.9987], ["Si", 0.665, 0.8344, 0.9993], ["Si", 0.5006, 0.0013, 0.0015], ["Si", 0.6665, 0.3354, 0.9999], ["Si", 0.8376, 0.6717, 0.0001], ["Si", 0.8341, 0.1712, 0.0], ["C", 0.1661, 0.6699, 0.0144], ["C", 0.3349, 0.0034, 0.0143], ["C", 0.1666, 0.1696, 0.0141], ["C", 0.3362, 0.5021, 0.0134], ["C", 0.4994, 0.834, 0.0144], ["C", 0.5018, 0.3374, 0.0139], ["C", 0.6698, 0.671, 0.0138], ["C", 0.832, 0.0028, 0.0132], ["C", 0.6675, 0.1687, 0.0143], ["C", 0.834, 0.5022, 0.0136], ["C", 0.0025, 0.8388, 0.0144], ["C", 0.0015, 0.3378, 0.0134], ["Si", 0.1662, 0.667, 0.0564], ["Si", 0.3335, 0.0006, 0.0564], ["Si", 0.1666, 0.1672, 0.0562], ["Si", 0.3341, 0.5001, 0.0559], ["Si", 0.5001, 0.8332, 0.0563], ["Si", 0.5004, 0.3344, 0.056], ["Si", 0.667, 0.6673, 0.0559], ["Si", 0.8329, 0.0002, 0.0558], ["Si", 0.6669, 0.167, 0.0563], ["Si", 0.8333, 0.5002, 0.0559], ["Si", 0.0003, 0.8344, 0.0563], ["Si", 0.0002, 0.3342, 0.056], ["C", 0.1667, 0.5, 0.07], ["C", 0.3333, 0.8333, 0.07], ["C", 0.1667, 1.0, 0.07], ["C", 0.3333, 0.3333, 0.07], ["C", 0.5, 0.6667, 0.07], ["C", 0.5, 0.1667, 0.07], ["C", 0.6667, 0.5, 0.07], ["C", 0.8333, 0.8333, 0.07], ["C", 0.6667, 1.0, 0.07], ["C", 0.8333, 0.3333, 0.07], ["C", 0.0, 0.6667, 0.07], ["C", 0.0, 0.1667, 0.07], ["Si", 0.1667, 0.5, 0.1123], ["Si", 0.3333, 0.8333, 0.1123], ["Si", 0.1667, 1.0, 0.1123], ["Si", 0.3333, 0.3333, 0.1123], ["Si", 0.5, 0.6667, 0.1123], ["Si", 0.5, 0.1667, 0.1123], ["Si", 0.6667, 0.5, 0.1123], ["Si", 0.8333, 0.8333, 0.1123], ["Si", 0.6667, 1.0, 0.1123], ["Si", 0.8333, 0.3333, 0.1123], ["Si", 0.0, 0.6667, 0.1123], ["Si", 0.0, 0.1667, 0.1123], ["C", 0.1667, 0.6667, 0.1263], ["C", 0.3333, 0.0, 0.1263], ["C", 0.1667, 0.1667, 0.1263], ["C", 0.3333, 0.5, 0.1263], ["C", 0.5, 0.8333, 0.1263], ["C", 0.5, 0.3333, 0.1263], ["C", 0.6667, 0.6667, 0.1263], ["C", 0.8333, 0.0, 0.1263], ["C", 0.6667, 0.1667, 0.1263], ["C", 0.8333, 0.5, 0.1263], ["C", 0.0, 0.8333, 0.1263], ["C", 0.0, 0.3333, 0.1263], ["Si", 0.1667, 0.6667, 0.1684], ["Si", 0.3333, 0.0, 0.1684], ["Si", 0.1667, 0.1667, 0.1684], ["Si", 0.3333, 0.5, 0.1684], ["Si", 0.5, 0.8333, 0.1684], ["Si", 0.5, 0.3333, 0.1684], ["Si", 0.6667, 0.6667, 0.1684], ["Si", 0.8333, 0.0, 0.1684], ["Si", 0.6667, 0.1667, 0.1684], ["Si", 0.8333, 0.5, 0.1684], ["Si", 0.0, 0.8333, 0.1684], ["Si", 0.0, 0.3333, 0.1684], ["C", 1.0, 0.5, 0.1823], ["C", 0.1667, 0.8333, 0.1823], ["C", 0.0, 0.0, 0.1823], ["C", 0.1667, 0.3333, 0.1823], ["C", 0.3333, 0.6667, 0.1823], ["C", 0.3333, 0.1667, 0.1823], ["C", 0.5, 0.5, 0.1823], ["C", 0.6667, 0.8333, 0.1823], ["C", 0.5, 1.0, 0.1823], ["C", 0.6667, 0.3333, 0.1823], ["C", 0.8333, 0.6667, 0.1823], ["C", 0.8333, 0.1667, 0.1823], ["Si", 1.0, 0.5, 0.2245], ["Si", 0.1667, 0.8333, 0.2245], ["Si", 0.0, 0.0, 0.2245], ["Si", 0.1667, 0.3333, 0.2245], ["Si", 0.3333, 0.6667, 0.2245], ["Si", 0.3333, 0.1667, 0.2245], ["Si", 0.5, 0.5, 0.2245], ["Si", 0.6667, 0.8333, 0.2245], ["Si", 0.5, 1.0, 0.2245], ["Si", 0.6667, 0.3333, 0.2245], ["Si", 0.8333, 0.6667, 0.2245], ["Si", 0.8333, 0.1667, 0.2245], ["C", 0.1667, 0.6667, 0.2386], ["C", 0.3333, 0.0, 0.2386], ["C", 0.1667, 0.1667, 0.2386], ["C", 0.3333, 0.5, 0.2386], ["C", 0.5, 0.8333, 0.2386], ["C", 0.5, 0.3333, 0.2386], ["C", 0.6667, 0.6667, 0.2386], ["C", 0.8333, 0.0, 0.2386], ["C", 0.6667, 0.1667, 0.2386], ["C", 0.8333, 0.5, 0.2386], ["C", 0.0, 0.8333, 0.2386], ["C", 0.0, 0.3333, 0.2386], ["H", 0.1667, 0.6667, 0.2624], ["H", 0.3333, 0.0, 0.2624], ["H", 0.1667, 0.1667, 0.2624], ["H", 0.3333, 0.5, 0.2624], ["H", 0.5, 0.8333, 0.2624], ["H", 0.5, 0.3333, 0.2624], ["H", 0.6667, 0.6667, 0.2624], ["H", 0.8333, 0.0, 0.2624], ["H", 0.6667, 0.1667, 0.2624], ["H", 0.8333, 0.5, 0.2624], ["H", 0.0, 0.8333, 0.2624], ["H", 0.0, 0.3333, 0.2624], ["O", 0.257, 0.9146, 0.8319], ["Hf", 0.1387, 0.441, 0.8679], ["Hf", 0.489, 0.4213, 0.8515], ["O", 0.6608, 0.32, 0.9638], ["Nd", 0.932, 0.7008, 0.746], ["O", 0.6611, 0.8308, 0.6484], ["O", 0.5578, 0.8212, 0.8105], ["O", 0.8294, 0.0705, 0.8076], ["O", 0.0482, 0.2556, 0.753], ["Nd", 0.7357, 0.7002, 0.9256], ["O", 0.0451, 0.2639, 0.8433], ["O", 0.0709, 0.8525, 0.9103], ["O", 0.5023, 0.5112, 0.6472], ["O", 0.5625, 0.9108, 0.7574], ["Nd", 0.3611, 0.3827, 0.9242], ["Hf", 0.1577, 0.0121, 0.9396], ["O", 0.1711, 0.8544, 0.773], ["Hf", 0.4508, 0.6301, 0.6763], ["O", 0.2399, 0.6257, 0.8386], ["O", 0.6539, 0.6707, 0.7008], ["O", 0.1714, 0.3306, 0.6462], ["Hf", 0.1921, 0.9562, 0.6817], ["O", 0.2722, 0.1451, 0.907], ["Hf", 0.4092, 0.6166, 0.7944], ["O", 0.4904, 0.6129, 0.756], ["O", 0.6798, 0.3482, 0.6477], ["O", 0.6514, 0.8299, 0.9628], ["O", 0.5432, 0.5934, 0.8259], ["O", 0.3337, 0.4545, 0.6994], ["Hf", 0.291, 0.0877, 0.8048], ["O", 0.5829, 0.0191, 0.8466], ["Nd", 0.5012, 0.7688, 0.8634], ["O", 0.9919, 0.9859, 0.649], ["O", 0.5292, 0.3423, 0.7292], ["O", 0.3368, 0.462, 0.871], ["O", 0.8306, 0.2886, 0.9106], ["Hf", 0.091, 0.6902, 0.9279], ["O", 0.1153, 0.5296, 0.9077], ["O", 0.8801, 0.5822, 0.91], ["O", 0.5845, 0.4758, 0.893], ["O", 0.3085, 0.8143, 0.9114], ["Hf", 0.9178, 0.3434, 0.7461], ["Hf", 0.8226, 0.8105, 0.6744], ["O", 0.3276, 0.1676, 0.9644], ["Hf", 0.6526, 0.1668, 0.9366], ["O", 0.0004, 0.0096, 0.9633], ["Hf", 0.642, 0.0126, 0.678], ["Hf", 0.0136, 0.3487, 0.936], ["O", 0.9812, 0.4041, 0.7912], ["O", 0.8897, 0.4906, 0.718], ["O", 0.0137, 0.5168, 0.9625], ["O", 0.6132, 0.9887, 0.9099], ["Nd", 0.3723, 0.0288, 0.879], ["O", 0.3356, 0.6608, 0.6466], ["Hf", 0.5941, 0.2824, 0.7644], ["Hf", 0.3557, 0.8744, 0.7504], ["O", 0.3237, 0.6698, 0.9647], ["Nd", 0.3157, 0.3465, 0.7446], ["O", 0.651, 0.1864, 0.6947], ["Hf", 0.8334, 0.4371, 0.8157], ["Hf", 0.1655, 0.7295, 0.8106], ["O", 0.791, 0.9632, 0.7016], ["Hf", 0.8405, 0.3707, 0.6786], ["Nd", 0.4839, 0.3175, 0.6794], ["O", 0.0765, 0.2755, 0.9021], ["O", 0.985, 0.4862, 0.6479], ["O", 0.5197, 0.5114, 0.9625], ["O", 0.9072, 0.407, 0.857], ["O", 0.5062, 0.9992, 0.9643], ["O", 0.2418, 0.1454, 0.7042], ["O", 0.5028, 0.9918, 0.6469], ["O", 0.1629, 0.8306, 0.6471], ["Hf", 0.6295, 0.0376, 0.7996], ["O", 0.1646, 0.338, 0.9631], ["O", 0.77, 0.4744, 0.7733], ["O", 0.3139, 0.1311, 0.6483], ["O", 0.9588, 0.6655, 0.8133], ["O", 0.8254, 0.6689, 0.6467], ["O", 0.5741, 0.2271, 0.9018], ["O", 0.6615, 0.2416, 0.809], ["O", 0.7999, 0.8066, 0.7619], ["Nd", 0.8182, 0.1148, 0.8695], ["O", 0.1024, 0.078, 0.8002], ["O", 0.8211, 0.1635, 0.6499], ["O", 0.4205, 0.2769, 0.7843], ["O", 0.7271, 0.1924, 0.7569], ["O", 0.2779, 0.6906, 0.7764], ["O", 0.7576, 0.8716, 0.8626], ["O", 0.9909, 0.8423, 0.7009], ["O", 0.698, 0.4616, 0.8452], ["O", 0.1695, 0.8451, 0.9638], ["O", 0.853, 0.6811, 0.9644], ["Hf", 0.4735, 0.8138, 0.9369], ["O", 0.259, 0.4077, 0.7963], ["Nd", 0.8033, 0.8252, 0.8153], ["Nd", 0.0616, 0.1928, 0.6843], ["Hf", 0.0495, 0.2387, 0.7991], ["O", 0.5026, 0.8148, 0.7015], ["O", 0.2837, 0.8939, 0.7118], ["O", 0.5075, 0.6826, 0.9115], ["O", 0.9448, 0.2975, 0.7036], ["Hf", 0.7539, 0.415, 0.8864], ["Hf", 0.6478, 0.806, 0.7345], ["O", 0.443, 0.0493, 0.7779], ["O", 0.8373, 0.1869, 0.9627], ["O", 0.3732, 0.2053, 0.8428]]}, "structure_after_r2scan": {"lattice_angstrom": [[9.228, 5.328, 0.0], [-9.228, 5.328, 0.0], [0.0, 0.0, 44.857]], "sites_fractional": [["Si", 0.9963, 0.4957, 0.6116], ["Si", 0.1635, 0.8284, 0.6111], ["Si", 0.9972, 0.9953, 0.6115], ["Si", 0.1657, 0.3301, 0.6109], ["Si", 0.3291, 0.6624, 0.6106], ["Si", 0.3267, 0.1554, 0.6114], ["Si", 0.4969, 0.4993, 0.6102], ["Si", 0.6615, 0.8291, 0.6108], ["Si", 0.4969, 0.9954, 0.6108], ["Si", 0.6658, 0.3339, 0.6117], ["Si", 0.8306, 0.6632, 0.6103], ["Si", 0.8299, 0.1647, 0.6124], ["C", 0.1627, 0.6622, 0.5974], ["C", 0.331, 0.9944, 0.5967], ["C", 0.1635, 0.1612, 0.5974], ["C", 0.3308, 0.4972, 0.5964], ["C", 0.4971, 0.8297, 0.5967], ["C", 0.4953, 0.3288, 0.5985], ["C", 0.6643, 0.6648, 0.5966], ["C", 0.8304, 0.9976, 0.5984], ["C", 0.6647, 0.1657, 0.5978], ["C", 0.8312, 0.4978, 0.5968], ["C", 0.9977, 0.8307, 0.597], ["C", 0.997, 0.3293, 0.5977], ["Si", 0.1658, 0.6657, 0.5551], ["Si", 0.3329, 0.9989, 0.5549], ["Si", 0.166, 0.1653, 0.5551], ["Si", 0.3328, 0.4995, 0.5547], ["Si", 0.4995, 0.8325, 0.5548], ["Si", 0.4989, 0.3322, 0.5554], ["Si", 0.6661, 0.6665, 0.5547], ["Si", 0.8329, 0.9998, 0.5553], ["Si", 0.6667, 0.1669, 0.5553], ["Si", 0.8331, 0.4996, 0.5549], ["Si", 0.9998, 0.8331, 0.555], ["Si", 0.9991, 0.3324, 0.5553], ["C", 0.1667, 0.5, 0.5409], ["C", 0.3333, 0.8333, 0.5409], ["C", 0.1667, 1.0, 0.5409], ["C", 0.3333, 0.3333, 0.5409], ["C", 0.5, 0.6667, 0.5409], ["C", 0.5, 0.1667, 0.5409], ["C", 0.6667, 0.5, 0.5409], ["C", 0.8333, 0.8333, 0.5409], ["C", 0.6667, 1.0, 0.5409], ["C", 0.8333, 0.3333, 0.5409], ["C", 0.0, 0.6667, 0.5409], ["C", 0.0, 0.1667, 0.5409], ["Si", 0.1667, 0.5, 0.4987], ["Si", 0.3333, 0.8333, 0.4987], ["Si", 0.1667, 1.0, 0.4987], ["Si", 0.3333, 0.3333, 0.4987], ["Si", 0.5, 0.6667, 0.4987], ["Si", 0.5, 0.1667, 0.4987], ["Si", 0.6667, 0.5, 0.4987], ["Si", 0.8333, 0.8333, 0.4987], ["Si", 0.6667, 1.0, 0.4987], ["Si", 0.8333, 0.3333, 0.4987], ["Si", 0.0, 0.6667, 0.4987], ["Si", 0.0, 0.1667, 0.4987], ["C", 0.1667, 0.6667, 0.4846], ["C", 0.3333, 0.0, 0.4846], ["C", 0.1667, 0.1667, 0.4846], ["C", 0.3333, 0.5, 0.4846], ["C", 0.5, 0.8333, 0.4846], ["C", 0.5, 0.3333, 0.4846], ["C", 0.6667, 0.6667, 0.4846], ["C", 0.8333, 0.0, 0.4846], ["C", 0.6667, 0.1667, 0.4846], ["C", 0.8333, 0.5, 0.4846], ["C", 0.0, 0.8333, 0.4846], ["C", 0.0, 0.3333, 0.4846], ["Si", 0.1667, 0.6667, 0.4425], ["Si", 0.3333, 0.0, 0.4425], ["Si", 0.1667, 0.1667, 0.4425], ["Si", 0.3333, 0.5, 0.4425], ["Si", 0.5, 0.8333, 0.4425], ["Si", 0.5, 0.3333, 0.4425], ["Si", 0.6667, 0.6667, 0.4425], ["Si", 0.8333, 0.0, 0.4425], ["Si", 0.6667, 0.1667, 0.4425], ["Si", 0.8333, 0.5, 0.4425], ["Si", 0.0, 0.8333, 0.4425], ["Si", 0.0, 0.3333, 0.4425], ["C", 1.0, 0.5, 0.4286], ["C", 0.1667, 0.8333, 0.4286], ["C", 0.0, 0.0, 0.4286], ["C", 0.1667, 0.3333, 0.4286], ["C", 0.3333, 0.6667, 0.4286], ["C", 0.3333, 0.1667, 0.4286], ["C", 0.5, 0.5, 0.4286], ["C", 0.6667, 0.8333, 0.4286], ["C", 0.5, 1.0, 0.4286], ["C", 0.6667, 0.3333, 0.4286], ["C", 0.8333, 0.6667, 0.4286], ["C", 0.8333, 0.1667, 0.4286], ["Si", 1.0, 0.5, 0.3864], ["Si", 0.1667, 0.8333, 0.3864], ["Si", 0.0, 0.0, 0.3864], ["Si", 0.1667, 0.3333, 0.3864], ["Si", 0.3333, 0.6667, 0.3864], ["Si", 0.3333, 0.1667, 0.3864], ["Si", 0.5, 0.5, 0.3864], ["Si", 0.6667, 0.8333, 0.3864], ["Si", 0.5, 1.0, 0.3864], ["Si", 0.6667, 0.3333, 0.3864], ["Si", 0.8333, 0.6667, 0.3864], ["Si", 0.8333, 0.1667, 0.3864], ["C", 0.1667, 0.6667, 0.3723], ["C", 0.3333, 0.0, 0.3723], ["C", 0.1667, 0.1667, 0.3723], ["C", 0.3333, 0.5, 0.3723], ["C", 0.5, 0.8333, 0.3723], ["C", 0.5, 0.3333, 0.3723], ["C", 0.6667, 0.6667, 0.3723], ["C", 0.8333, 0.0, 0.3723], ["C", 0.6667, 0.1667, 0.3723], ["C", 0.8333, 0.5, 0.3723], ["C", 0.0, 0.8333, 0.3723], ["C", 0.0, 0.3333, 0.3723], ["H", 0.1667, 0.6667, 0.3485], ["H", 0.3333, 0.0, 0.3485], ["H", 0.1667, 0.1667, 0.3485], ["H", 0.3333, 0.5, 0.3485], ["H", 0.5, 0.8333, 0.3485], ["H", 0.5, 0.3333, 0.3485], ["H", 0.6667, 0.6667, 0.3485], ["H", 0.8333, 0.0, 0.3485], ["H", 0.6667, 0.1667, 0.3485], ["H", 0.8333, 0.5, 0.3485], ["H", 0.0, 0.8333, 0.3485], ["H", 0.0, 0.3333, 0.3485], ["Si", 0.0029, 0.5066, 0.9994], ["Si", 0.1692, 0.8375, 0.0006], ["Si", 0.0006, 0.0032, 0.9996], ["Si", 0.1709, 0.3372, 0.9999], ["Si", 0.3327, 0.6685, 0.0002], ["Si", 0.3362, 0.1709, 0.0007], ["Si", 0.5069, 0.5044, 0.9984], ["Si", 0.6668, 0.8331, 0.9992], ["Si", 0.5024, 0.0014, 0.0009], ["Si", 0.6676, 0.3345, 0.9992], ["Si", 0.8391, 0.6714, 0.0001], ["Si", 0.836, 0.1712, 0.9997], ["C", 0.1675, 0.6703, 0.014], ["C", 0.3363, 0.003, 0.0139], ["C", 0.1677, 0.1696, 0.0139], ["C", 0.3375, 0.5031, 0.013], ["C", 0.501, 0.8342, 0.014], ["C", 0.5029, 0.3367, 0.0135], ["C", 0.6704, 0.6697, 0.0137], ["C", 0.8337, 0.0025, 0.0127], ["C", 0.6689, 0.1686, 0.0139], ["C", 0.8348, 0.5013, 0.0133], ["C", 0.0039, 0.8387, 0.0142], ["C", 0.0032, 0.3381, 0.0131], ["Si", 0.1664, 0.6672, 0.0562], ["Si", 0.3337, 0.0003, 0.0562], ["Si", 0.1666, 0.1671, 0.056], ["Si", 0.3344, 0.5004, 0.0556], ["Si", 0.5002, 0.8332, 0.0561], ["Si", 0.5007, 0.3343, 0.0558], ["Si", 0.667, 0.6669, 0.0557], ["Si", 0.8331, 0.0001, 0.0556], ["Si", 0.6671, 0.1669, 0.0561], ["Si", 0.8334, 0.4998, 0.0557], ["Si", 0.0007, 0.8344, 0.0561], ["Si", 0.0004, 0.3342, 0.0558], ["C", 0.1667, 0.5, 0.07], ["C", 0.3333, 0.8333, 0.07], ["C", 0.1667, 1.0, 0.07], ["C", 0.3333, 0.3333, 0.07], ["C", 0.5, 0.6667, 0.07], ["C", 0.5, 0.1667, 0.07], ["C", 0.6667, 0.5, 0.07], ["C", 0.8333, 0.8333, 0.07], ["C", 0.6667, 1.0, 0.07], ["C", 0.8333, 0.3333, 0.07], ["C", 0.0, 0.6667, 0.07], ["C", 0.0, 0.1667, 0.07], ["Si", 0.1667, 0.5, 0.1123], ["Si", 0.3333, 0.8333, 0.1123], ["Si", 0.1667, 1.0, 0.1123], ["Si", 0.3333, 0.3333, 0.1123], ["Si", 0.5, 0.6667, 0.1123], ["Si", 0.5, 0.1667, 0.1123], ["Si", 0.6667, 0.5, 0.1123], ["Si", 0.8333, 0.8333, 0.1123], ["Si", 0.6667, 1.0, 0.1123], ["Si", 0.8333, 0.3333, 0.1123], ["Si", 0.0, 0.6667, 0.1123], ["Si", 0.0, 0.1667, 0.1123], ["C", 0.1667, 0.6667, 0.1263], ["C", 0.3333, 0.0, 0.1263], ["C", 0.1667, 0.1667, 0.1263], ["C", 0.3333, 0.5, 0.1263], ["C", 0.5, 0.8333, 0.1263], ["C", 0.5, 0.3333, 0.1263], ["C", 0.6667, 0.6667, 0.1263], ["C", 0.8333, 0.0, 0.1263], ["C", 0.6667, 0.1667, 0.1263], ["C", 0.8333, 0.5, 0.1263], ["C", 0.0, 0.8333, 0.1263], ["C", 0.0, 0.3333, 0.1263], ["Si", 0.1667, 0.6667, 0.1684], ["Si", 0.3333, 0.0, 0.1684], ["Si", 0.1667, 0.1667, 0.1684], ["Si", 0.3333, 0.5, 0.1684], ["Si", 0.5, 0.8333, 0.1684], ["Si", 0.5, 0.3333, 0.1684], ["Si", 0.6667, 0.6667, 0.1684], ["Si", 0.8333, 0.0, 0.1684], ["Si", 0.6667, 0.1667, 0.1684], ["Si", 0.8333, 0.5, 0.1684], ["Si", 0.0, 0.8333, 0.1684], ["Si", 0.0, 0.3333, 0.1684], ["C", 1.0, 0.5, 0.1823], ["C", 0.1667, 0.8333, 0.1823], ["C", 0.0, 0.0, 0.1823], ["C", 0.1667, 0.3333, 0.1823], ["C", 0.3333, 0.6667, 0.1823], ["C", 0.3333, 0.1667, 0.1823], ["C", 0.5, 0.5, 0.1823], ["C", 0.6667, 0.8333, 0.1823], ["C", 0.5, 1.0, 0.1823], ["C", 0.6667, 0.3333, 0.1823], ["C", 0.8333, 0.6667, 0.1823], ["C", 0.8333, 0.1667, 0.1823], ["Si", 1.0, 0.5, 0.2245], ["Si", 0.1667, 0.8333, 0.2245], ["Si", 0.0, 0.0, 0.2245], ["Si", 0.1667, 0.3333, 0.2245], ["Si", 0.3333, 0.6667, 0.2245], ["Si", 0.3333, 0.1667, 0.2245], ["Si", 0.5, 0.5, 0.2245], ["Si", 0.6667, 0.8333, 0.2245], ["Si", 0.5, 1.0, 0.2245], ["Si", 0.6667, 0.3333, 0.2245], ["Si", 0.8333, 0.6667, 0.2245], ["Si", 0.8333, 0.1667, 0.2245], ["C", 0.1667, 0.6667, 0.2386], ["C", 0.3333, 0.0, 0.2386], ["C", 0.1667, 0.1667, 0.2386], ["C", 0.3333, 0.5, 0.2386], ["C", 0.5, 0.8333, 0.2386], ["C", 0.5, 0.3333, 0.2386], ["C", 0.6667, 0.6667, 0.2386], ["C", 0.8333, 0.0, 0.2386], ["C", 0.6667, 0.1667, 0.2386], ["C", 0.8333, 0.5, 0.2386], ["C", 0.0, 0.8333, 0.2386], ["C", 0.0, 0.3333, 0.2386], ["H", 0.1667, 0.6667, 0.2624], ["H", 0.3333, 0.0, 0.2624], ["H", 0.1667, 0.1667, 0.2624], ["H", 0.3333, 0.5, 0.2624], ["H", 0.5, 0.8333, 0.2624], ["H", 0.5, 0.3333, 0.2624], ["H", 0.6667, 0.6667, 0.2624], ["H", 0.8333, 0.0, 0.2624], ["H", 0.6667, 0.1667, 0.2624], ["H", 0.8333, 0.5, 0.2624], ["H", 0.0, 0.8333, 0.2624], ["H", 0.0, 0.3333, 0.2624], ["O", 0.2634, 0.9158, 0.8303], ["Hf", 0.1381, 0.4361, 0.8674], ["Hf", 0.4928, 0.4202, 0.8531], ["O", 0.6635, 0.3184, 0.9629], ["Nd", 0.9327, 0.7006, 0.7465], ["O", 0.6585, 0.8268, 0.6487], ["O", 0.5611, 0.8169, 0.8106], ["O", 0.8286, 0.0624, 0.8076], ["O", 0.056, 0.2575, 0.7527], ["Nd", 0.7165, 0.6752, 0.9282], ["O", 0.0419, 0.2567, 0.8436], ["O", 0.1121, 0.8678, 0.9069], ["O", 0.5009, 0.5104, 0.6471], ["O", 0.5688, 0.9112, 0.7576], ["Nd", 0.3533, 0.3856, 0.9234], ["Hf", 0.1655, 0.0166, 0.9392], ["O", 0.1648, 0.8335, 0.7693], ["Hf", 0.4502, 0.6299, 0.6762], ["O", 0.2489, 0.6232, 0.8367], ["O", 0.6524, 0.668, 0.7007], ["O", 0.171, 0.3258, 0.6466], ["Hf", 0.1921, 0.9581, 0.6816], ["O", 0.2806, 0.1554, 0.9069], ["Hf", 0.4044, 0.6097, 0.7958], ["O", 0.4866, 0.6068, 0.7568], ["O", 0.6715, 0.3461, 0.6486], ["O", 0.6546, 0.8242, 0.9626], ["O", 0.5456, 0.5913, 0.8271], ["O", 0.3403, 0.4534, 0.6996], ["Hf", 0.3043, 0.0973, 0.8049], ["O", 0.5785, 0.0123, 0.8467], ["Nd", 0.498, 0.7684, 0.8639], ["O", 0.99, 0.9858, 0.6494], ["O", 0.5234, 0.3328, 0.7278], ["O", 0.3393, 0.4614, 0.871], ["O", 0.8379, 0.2915, 0.9102], ["Hf", 0.1014, 0.6938, 0.9264], ["O", 0.1189, 0.5326, 0.9067], ["O", 0.8888, 0.5925, 0.909], ["O", 0.5847, 0.4671, 0.8947], ["O", 0.3297, 0.8161, 0.9077], ["Hf", 0.9245, 0.3441, 0.7457], ["Hf", 0.8232, 0.8078, 0.6747], ["O", 0.3285, 0.1665, 0.9643], ["Hf", 0.6572, 0.1651, 0.9357], ["O", 0.0047, 0.0078, 0.9626], ["Hf", 0.6401, 0.009, 0.6783], ["Hf", 0.0166, 0.3515, 0.9364], ["O", 0.983, 0.4023, 0.7913], ["O", 0.8893, 0.4907, 0.7187], ["O", 0.0177, 0.5185, 0.962], ["O", 0.6348, 0.9881, 0.9108], ["Nd", 0.3617, 0.0261, 0.8787], ["O", 0.3334, 0.6583, 0.6468], ["Hf", 0.5986, 0.2826, 0.7624], ["Hf", 0.3621, 0.8721, 0.7483], ["O", 0.326, 0.6747, 0.9638], ["Nd", 0.3186, 0.346, 0.7449], ["O", 0.655, 0.1836, 0.6953], ["Hf", 0.8336, 0.4356, 0.8152], ["Hf", 0.1681, 0.7297, 0.809], ["O", 0.792, 0.961, 0.7014], ["Hf", 0.8379, 0.3705, 0.6788], ["Nd", 0.4706, 0.32, 0.6786], ["O", 0.0928, 0.2869, 0.9031], ["O", 0.9805, 0.4836, 0.6478], ["O", 0.5189, 0.5086, 0.9619], ["O", 0.9108, 0.4072, 0.8565], ["O", 0.51, 0.9989, 0.9636], ["O", 0.2339, 0.1483, 0.7034], ["O", 0.503, 0.9899, 0.647], ["O", 0.1617, 0.8317, 0.6472], ["Hf", 0.631, 0.0339, 0.799], ["O", 0.1699, 0.3408, 0.9628], ["O", 0.7688, 0.4741, 0.7732], ["O", 0.3166, 0.1324, 0.6482], ["O", 0.9608, 0.6634, 0.8126], ["O", 0.8248, 0.6686, 0.6466], ["O", 0.5808, 0.2162, 0.8991], ["O", 0.6636, 0.2377, 0.8086], ["O", 0.7974, 0.8003, 0.7625], ["Nd", 0.8063, 0.1063, 0.8686], ["O", 0.1177, 0.0851, 0.7982], ["O", 0.8206, 0.1607, 0.6502], ["O", 0.4323, 0.2834, 0.784], ["O", 0.734, 0.193, 0.757], ["O", 0.2877, 0.6925, 0.7763], ["O", 0.7519, 0.8698, 0.8633], ["O", 0.9912, 0.8364, 0.7012], ["O", 0.7008, 0.461, 0.8457], ["O", 0.1722, 0.846, 0.963], ["O", 0.856, 0.6808, 0.9645], ["Hf", 0.4825, 0.8142, 0.9363], ["O", 0.2597, 0.4003, 0.7961], ["Nd", 0.7823, 0.81, 0.8159], ["Nd", 0.053, 0.1866, 0.6838], ["Hf", 0.0499, 0.2328, 0.7989], ["O", 0.4984, 0.8107, 0.7029], ["O", 0.3006, 0.9118, 0.7104], ["O", 0.5039, 0.6735, 0.9114], ["O", 0.9525, 0.3053, 0.703], ["Hf", 0.7614, 0.4167, 0.8865], ["Hf", 0.6469, 0.798, 0.7351], ["O", 0.441, 0.0461, 0.7762], ["O", 0.8411, 0.1883, 0.9624], ["O", 0.3786, 0.2069, 0.8432]]}, "definitions": "The barrier for holes is the channel's valence edge less the insulator's, and that for electrons is the insulator's conduction edge less the channel's. By our own rule, the glass's valence edge passes over one filled level for every 20 anions, which in oxides usually puts it 0.2 to 0.7 eV under the highest, and with nitrogen can put it further. Its conduction edge passes over up to as many empty levels that are spread over fewer than ten atoms.", "run_times": ["r²SCAN and HSE06 on the channel's crystal in our DFT code (8 atoms): 8 s on 16 vCPUs (Intel Xeon).", "melt, quench and vibrations of the glass with PET-MAD, 6 runs (97 atoms): 1,496 to 2,676 s each on 4 vCPUs (AMD EPYC).", "r²SCAN relaxation of the glass in our DFT code, 6 runs (97 atoms): 206 to 702 s each on 16 vCPUs (AMD EPYC, Intel Xeon).", "levels of the glass in our DFT code, once with HSE06 and twice with dielectric-dependent PBE0, 6 runs (97 atoms): 371 to 950 s each on 16 vCPUs (AMD EPYC, Intel Xeon).", "melt and quench of the insulator on the channel with PET-MAD, 10 runs (274 atoms): 667 to 1,677 s each on 16 vCPUs (AMD EPYC, Intel Xeon).", "r²SCAN relaxation of the stack in our DFT code, 10 runs (370 atoms): 301 to 1,087 s each on 16 vCPUs (AMD EPYC, Intel Xeon)."]}